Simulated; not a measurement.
{"formula": "Fe2CoPt8", "space_group": "C2/m", "property": "magnetocrystalline anisotropy and orbital moments", "method": {"name": "r²SCAN with spin–orbit coupling, in the projected form, by second variation, summed by tetrahedra, without the spins' canting", "program": "dft", "known_error": "On 20 ferromagnetic metals in our tests, given their measured structures and orders, it had the measured easy direction for 16 and the anisotropy constant within a factor of two for 10, but another order can reverse its sign. r²SCAN has no unique form for spins that can tilt. On 60 random magnets with small cells, in the DFT code but with smearing, older PAW data and coarser k-meshes, the spin–orbit part in its multicollinear form, which we trust less, differed from the projected form's by a median of 21%, and had the other sign for 6."}, "notes": ["The anisotropy field is 2K/M, the magnetic hardness is √(K/μ₀M²), and the bound on the energy product is for a coercivity as large as that field.", "With so heavy an element, second variation can be a third off a self-consistent result.", "The anisotropy is for 0 K, and includes the dipolar energy. We haven't tested the orbital moments against measurements.", "An element's sites are numbered as they come in the structure.", "The remaining notes are on the crystal's structure and ground state.", "r²SCAN puts the magnetic metals Cr, Fe and Co too low in energy beside many of their compounds, so one that has been made can seem unstable, most of all where that element is among its competing phases.", "r²SCAN can give a metal moments that are too large, or that the real one lacks, and can choose the wrong order."], "structure": {"cell": {"a": 13.86, "b": 3.91, "c": 6.16, "beta": 106.22}, "sites": [["Fe", "4i", 0.2753, 0, 0.353], ["Co", "2a", 0, 0, 0], ["Pt", "4i", 0.0986, 0, 0.4543], ["Pt", "4i", 0.1804, 0, 0.9164], ["Pt", "4i", 0.3592, 0, 0.8054], ["Pt", "4i", 0.4542, 0, 0.2708]], "relaxed_in": "r²SCAN", "starting_structure": "a calculated one from the Alexandria database"}, "values": {"anisotropy_constant_MJ_per_m3": 1.18, "anisotropy_energy_meV_per_magnetic_atom": 0.39, "easy_axis": "[0.37 0 1]", "hard_axis": "[−0.60 0 1]", "direction_is_clear_of_the_k_point_error": true, "anisotropy_field_T": 3.5, "magnetic_hardness_parameter": 1.44, "bound_on_the_energy_product_kJ_per_m3": 142, "spin_magnetisation_T": 0.85, "orbital_moments_μB": {"spins along [0.37 0 1]": {"Fe": 0.082, "Co": 0.051, "Pt1": 0.083, "Pt2": 0.066, "Pt3": 0.067, "Pt4": 0.078}, "spins along b": {"Fe": 0.07, "Co": 0.083, "Pt1": 0.084, "Pt2": 0.07, "Pt3": 0.075, "Pt4": 0.075}}}, "ground_state": {"method": "r²SCAN", "program": "dft", "energy_above_hull_meV_per_atom": 50, "magnetic_order": "ferromagnetic"}, "notes_on_the_results": {"notes": ["Spin–orbit coupling is added to the collinear state by second variation. In r²SCAN the spin moments within atomic spheres are Fe 3.44, Co 2.27, Pt1 0.39, Pt2 0.35, Pt3 0.37, Pt4 0.33 μB. The magnetic atoms are taken to be those of Fe and Co.", "The easiest direction is [0.37 0 1]. Spins along b cost 0.393 meV per magnetic atom more, and along [−0.60 0 1], the hardest, 1.769. The barrier between the first two is K = 1.18 MJ/m³, to within about 0.08 from the k-points and how they are summed.", "In meV per magnetic atom, the energy along b less that along [0.37 0 1] is made of +0.44 from spin–orbit coupling in second variation with smearing, −0.03 from removing the smearing and −0.02 from the dipolar fields between the atoms (without a sample's shape). Half the change in each element's spin–orbit energy is Fe −0.07, Co −0.23, Pt +0.44. That splits what two elements cause together equally between them, and would add up to the first part if second order were exact. Here the shares add up to +0.14, which is far from it, so they are at best a rough guide to which element causes the anisotropy.", "Orbital moments are means over a site's atoms, projected on orthogonalised (Löwdin) atomic orbitals, in second variation, and positive where parallel to the atom's spin.", "The dipolar part is summed over the spin density of the run without spin–orbit coupling. It leaves out each atom's field on itself, taking an atom to be all the points that lie nearest to it.", "In its projected form, r²SCAN sees the spin density only along the direction that is being tested, so a tilt of the spins away from that direction has no exchange field. Symmetry lets the spins cant when they lie along some of these directions. The projected form leaves out the energy of that canting, which can exceed the whole anisotropy, and reverse its sign.", "The finest k-mesh has 7,290 points. The directions' energies are summed on it by tetrahedra, which have no smearing but converge more slowly with the k-mesh. The density, the spin and orbital moments and the elements' shares have a Gaussian smearing of 0.1 eV. The PAW data and the cutoff, of 627 eV, are the defaults of the DFT code."]}, "run_times": {"this_property": ["r²SCAN single point (11 atoms, 270 k-points, spin-polarised): 2.8 min on 8 vCPUs (Intel Xeon).", "NumPy and SciPy, dipolar sum over the spin density: 14 s on 8 vCPUs (Intel Xeon).", "r²SCAN single point with force-theorem magnetic anisotropy, continued from the converged state, 2 runs (11 atoms, 270 k-points, spin-polarised): 11 min (2,160-point k-mesh for the non-self-consistent bands) and 24 min (7,290-point k-mesh for the non-self-consistent bands) on 8 vCPUs (Intel Xeon).", "Together these used 5.1 vCPU-hours."]}}